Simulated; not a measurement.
{"formula": "C12H10O2", "space_group": "P-1", "property": "spin–orbit splittings at the band edges", "method": {"name": "r²SCAN with spin–orbit coupling", "program": "dft", "known_error": "In our tests on 11 semiconductors with no atom heavier than tellurium, r²SCAN's split-off energies were typically 5% under the measured ones (in Carrier and Wei, arXiv:cond-mat/0403409), while its gaps are usually too narrow, and its spin splittings have had only one test against measurement (Sakano et al., arXiv:1205.3005)."}, "notes": ["The bands, and so the gap, were made self-consistent with spin–orbit coupling, with no atom moved.", "The crystal has an inversion, which with time reversal keeps every level twofold, so no band's spins are split.", "Coordinates of k are in the reciprocal axes of the conventional cell.", "The remaining notes are on the crystal's structure and ground state.", "In a crystal of molecules, the gap in r²SCAN+rVV10 was typically 35 to 45% narrower than by G₀W₀ in our tests."], "structure": {"cell": {"a": 6.522, "b": 7.251, "c": 9.47, "alpha": 95.62, "beta": 104, "gamma": 106.39}, "sites": [["C", "2i", 0.0239, 0.1024, 0.2353], ["C", "2i", 0.019, 0.1838, 0.3739], ["C", "2i", 0.0308, 0.6811, 0.3588], ["C", "2i", 0.0481, 0.6117, 0.2105], ["C", "2i", 0.1681, 0.0208, 0.8684], ["C", "2i", 0.176, 0.3769, 0.6238], ["C", "2i", 0.1873, 0.8635, 0.5969], ["C", "2i", 0.1928, 0.5124, 0.8708], ["C", "2i", 0.2284, 0.3179, 0.4854], ["C", "2i", 0.3267, 0.4961, 0.7615], ["C", "2i", 0.3712, 0.0647, 0.8353], ["C", "2i", 0.3814, 0.9847, 0.6992], ["H", "2i", 0.1085, 0.7369, 0.1586], ["H", "2i", 0.1677, 0.5307, 0.2181], ["H", "2i", 0.1832, 0.1409, 0.2106], ["H", "2i", 0.1615, 0.0854, 0.9747], ["H", "2i", 0.2072, 0.666, 0.8997], ["H", "2i", 0.2635, 0.4641, 0.972], ["H", "2i", 0.3015, 0.4446, 0.4389], ["H", "2i", 0.3561, 0.2447, 0.5078], ["H", "2i", 0.4641, 0.9837, 0.3311], ["H", "2i", 0.5205, 0.1619, 0.9153], ["O", "2i", 0.215, 0.7945, 0.4622], ["O", "2i", 0.4712, 0.4269, 0.212]], "relaxed_in": "r²SCAN+rVV10", "starting_structure": "a measured one from the Crystallography Open Database"}, "values": {"r²SCAN_gap_without_the_coupling_eV": 3.27, "r²SCAN_gap_with_the_coupling_eV": 3.27, "valence_top_at": "near k = (0.04, −0.38, 0.13)", "conduction_bottom_at": "near k = (−0.08, 0.29, 0.21)", "valence_spin_splitting_meV": 0, "valence_spin_splitting_coefficient_α_eV_Å": 0, "conduction_spin_splitting_meV": 0, "conduction_spin_splitting_coefficient_α_eV_Å": 0}, "ground_state": {"method": "r²SCAN+rVV10", "program": "dft", "energy_above_hull_meV_per_atom": 189, "magnetic_order": "none"}, "notes_on_the_results": {"notes": ["Without the coupling, neither edge is a threefold level that lies clear of the other bands, so no split-off energy is given.", "The remaining notes are on the crystal's structure and ground state.", "Its volume ends 7% smaller than in the measured structure from which it began. The calculation leaves out thermal and zero-point expansion."]}, "run_times": {"this_property": ["r²SCAN single point, 2 runs (48 atoms): 7 s (24 k-points) and 9 s (96 k-points) on 16 vCPUs (AMD EPYC).", "r²SCAN single point with band energies, 3 runs (48 atoms, 24 k-points): from 9 s (bands at 30 k-points) to 19 s (bands at 117 k-points) on 16 vCPUs (AMD EPYC), summing to 40 s.", "r²SCAN+SOC single point with band energies (48 atoms, 24 k-points, with a search for the band edges over many further k-points): 33 s on 16 vCPUs (Intel Xeon).", "Together these used 24 vCPU-minutes."]}}